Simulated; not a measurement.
{"formula": "Ca2Co3Rh2B4", "space_group": "Fmmm", "property": "relaxed structure and formation energy", "method": {"name": "r²SCAN", "program": "dft", "known_error": "On alloys and other crystals with few anions or none in our tests, it missed measured formation enthalpies by 0.05 eV per atom and volumes by 1.5% on average. Its competing phases and elements may have used any of our builds. Put on one zero, their energies agreed within 0.13 meV per atom in nine of ten, but about one magnetic run in fifty ended in another state."}, "notes": ["A learned potential took the relaxation's first steps, and DFT finished it. No distortion of lower symmetry was looked for, except any that an order of spins or orbitals brings, so the crystal may be unstable against one.", "The hull is built from a list of measured and predicted phases of these elements, in the same method. Most of those were relaxed by a learned potential and then loosely by DFT, which in a few left the potential's cell as it was.", "In our tests the cohesive energies of 22 transition metals missed by 0.4 eV per atom on average, and a compound carries its elements' errors in proportion.", "The states at the Fermi level are averaged over about 0.1 eV.", "A label such as Co1 counts that element's sites, in the structure's order.", "Our list of phases has no other structure of this formula, so none was compared.", "r²SCAN puts the magnetic metals Cr, Fe and Co too low in energy beside many of their compounds, so one that has been made can seem unstable, most of all where that element is among its competing phases. In our tests, the formation energies of CoSb, Co₂P, Zr₂Co, HfCo₂, FeGe, FeSi and Cr₃Si lay about 0.1 to 0.2 eV per atom above measured ones, but those of Pt's alloys with Cr or Fe (CrPt₃, FePt, FePt₃ and Fe₃Pt) lay about as far below."], "values": {"formation_energy_eV_per_atom": -0.422, "energy_above_hull_meV_per_atom": 51, "cohesive_energy_eV_per_atom": 5.33, "band_gap_eV": 0.0, "states_at_fermi_level_per_eV_per_atom": 0.4, "unenhanced_sommerfeld_coefficient_mJ_per_K2_per_mol_of_atoms": 0.93, "density_g_per_cm3": 6.37, "volume_Å3_per_atom": 11.99, "magnetic_order": "none", "dimensions_of_bonding": 3, "is_polar": false, "nearest_neighbours_Å": {"Co–B": 2.0, "Rh–B": 2.17, "Ca–B": 2.77}, "neighbours": {"Ca": "6 B (2 at 2.77 and 4 at 2.99 Å), 6 Co (4 at 2.91 and 2 at 3.05 Å), 1 Ca at 3.09 Å and 4 Rh at 3.09 Å [2 more B at 3.23 Å]", "Co1": "4 B at 2.06 Å, 4 Rh at 2.68 Å and 4 Ca at 3.05 Å", "Co2": "4 B at 2.00 Å, 2 Co at 2.63 Å, 2 Rh at 2.69 Å and 4 Ca at 2.91 Å [CoB₄ tetrahedron, angles 98 to 127°]", "Rh": "4 B at 2.17 Å, 2 Rh at 2.63 Å, 4 Co (2 at 2.68 and 2 at 2.69 Å) and 4 Ca at 3.09 Å", "B": "3 Co (2 at 2.00 and 1 at 2.06 Å), 2 Rh at 2.17 Å and 3 Ca (1 at 2.77 and 2 at 2.99 Å)"}, "lowest_mixture_of_other_formulas": [{"formula": "CaCo2B2", "space_group": "I4/mmm", "share_of_atoms": 0.455, "formation_energy_eV_per_atom": -0.346, "structure_is_from": "OQMD"}, {"formula": "CaRh2B2", "space_group": "Fddd", "share_of_atoms": 0.455, "formation_energy_eV_per_atom": -0.696, "structure_is_from": "the Materials Project"}, {"formula": "Co", "share_of_atoms": 0.091}], "energy_above_that_mixture_meV_per_atom": 51}, "structure": {"cell": {"a": 5.252, "b": 9.326, "c": 10.774}, "sites": [["Ca", "8i", 0, 0, 0.3567], ["Co", "4a", 0, 0, 0], ["Co", "8f", 0.25, 0.25, 0.25], ["Rh", "8e", 0.25, 0.25, 0], ["B", "16m", 0, 0.1539, 0.1367]], "relaxed_in": "r²SCAN", "before_relaxation": {"source": "a calculated one from the Open Quantum Materials Database", "space_group": "Fmmm", "cell": {"a": 5.29, "b": 9.376, "c": 10.831}, "sites": [["Ca", "8i", 0, 0, 0.3562], ["Co", "4a", 0, 0, 0], ["Co", "8f", 0.25, 0.25, 0.25], ["Rh", "8e", 0.25, 0.25, 0], ["B", "16m", 0, 0.1536, 0.1368]]}}, "notes_on_the_results": {"notes": ["The formation energy is relative to fcc Ca, ferromagnetic fcc Co (lower in r²SCAN than its usual form), fcc Rh and α-rhombohedral B.", "No lower state came from starting with parallel or opposed spins."]}, "run_times": {"relaxation_and_ground_state": ["The learned potential PET-OMat, first guess at the structure, which DFT may not use (11 atoms): 10 s on 4 vCPUs (AMD EPYC).", "r²SCAN single point, 7 runs (11 atoms): from 11 s (360 k-points, light settings) to 39 s (360 k-points, spin-polarised, light settings) on 4 vCPUs, summing to 2.7 min.", "r²SCAN single point, 8 runs (22 atoms, 180 k-points, spin-polarised, light settings): 13 to 43 s each on 16 vCPUs (AMD EPYC), summing to 3.1 min.", "r²SCAN relaxation (11 atoms, 7×7×7 k-mesh, 5 steps): 10 s on 16 vCPUs (AMD EPYC).", "r²SCAN single point with band energies (11 atoms, 360 k-points, bands at 298 k-points): 16 s on 16 vCPUs (AMD EPYC).", "Together these used 68 vCPU-minutes."]}}